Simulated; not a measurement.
{"material": "amorphous SiO₂/largely crystalline HfO₂ with an oxide layer of 75% Bi and 25% La", "family": "dipole layers between amorphous silica and largely crystalline hafnia", "design": {"dopant": "La", "codopant": "Bi", "share": 75}, "added_cations_1e14_per_cm2": {"Bi": 5.44, "La": 1.81}, "method": "Learned potentials made this structure. NEP89 quenched the two films, and PET-MAD relaxed them, and then, with every mass set to 25 u, melted the middle of the stack at 5000 K, held it at 3200 K for 4.5 ps, cooled it to 1400 K in 9 ps and then to 100 K, and relaxed it. r²SCAN at 500 eV (PAW, Γ point, dipole correction) then relaxed it for up to 12 steps, towards 0.12 eV/Å. Atoms tagged 0 stayed where the potentials put them, and those tagged 2 moved as one body. The undoped stacks' and crystalline oxides' values were calculated beforehand in the DFT code, with the same PAW files. A threshold shift is the vacuum step of a blank, which is the same stack with a layer of HfO₂, less this stack's.", "check_against_measurements": "This method missed its check: for six elements, differences between mean shifts were 0.32 V off, where 0.25 was allowed and predicting no change gives 0.44. That supports a large change's direction, and not its size. The other quantities are unchecked. No measured shift was compared for Bi.", "limits": "There is no silicon channel, gate metal or fixed charge, and the layer was put at the interface by hand. The potentials have no explicit long-range electrostatics. PET-MAD's energies favour large dipoles more than r²SCAN's do, so it probably exaggerates differences between layers. The slab's free faces can set its gap. The melt's height is fixed by an assumed volume for each oxide, which the added thickness mostly repeats.", "note": "This is one small glass. Its step scatters from glass to glass by 0.6 to 1.2 V, depending on the layer, so only the mean of many is a prediction. A state's shares are as the DFT code divides it among the atoms, and another division would give other shares.", "zero_of_the_shifts": "The blank only adds HfO₂ to HfO₂, which should shift nothing, yet its vacuum step lies 0.26 ± 0.05 V from that of the stack with no layer, for an unknown cause. So the zero of these shifts is unsure by about that much, and those from the blank were mostly more negative than the measured ones.", "threshold_shift_of_all_cells_V": {"mean": -0.705, "standard_error": 0.06, "cells": 126, "mean_from_the_stack_with_no_layer": -0.448}, "r2SCAN": {"vacuum_step_hafnia_less_silica_eV": -1.863, "slab_gap_eV": 3.398, "highest_filled_state_shares": {"Si": 0.04, "O": 0.81, "Hf": 0.0, "Bi": 0.14, "La": 0.0}, "lowest_empty_state_shares": {"Si": 0.02, "O": 0.43, "Hf": 0.05, "Bi": 0.48, "La": 0.01}, "threshold_shift_V": 0.467, "largest_force_left_eV_per_angstrom": 0.096, "dopants": {"Bi": {"effective_coordination_number": 3.82, "oxygen_bond_angstrom": 2.187, "share_of_its_oxygens_on_Si": 0.48, "share_of_its_oxygens_on_Hf": 0.43}, "La": {"effective_coordination_number": 5.77, "oxygen_bond_angstrom": 2.438, "share_of_its_oxygens_on_Si": 0.31, "share_of_its_oxygens_on_Hf": 0.62}}, "Si_O_Si_bridges": 42, "oxygens_on_one_Si": 12, "O_O_bonds": 0}, "structure_from_the_learned_potentials": {"cell_angstrom": [10.5, 10.5, 30.0], "elements": "Si O O Si O O O O O O O O O O Si O O O O Si O Si O Si O O O Si O O Si O Si Si O O O O O Si O O Si Si Si Si Si O O O O O O Si Si O O O Si Si Si Si O O O O O O Si Si O O O O Hf O O Hf Hf O O Hf O O O O O Hf Hf O O Hf Hf O O Hf O O O O O Hf O O O Hf Hf Hf O O Hf O O O Hf O O O O O O O O Hf O Hf Hf Hf Hf O O O O O O O O Hf Hf Hf Hf O O O O O O O O O O Bi Bi O Bi O La Bi O La Bi O Bi O", "tags": "10011111001101001000000010101101100110010001010000011001001111001111100122122122222111111222112121112121222112121222112211221121211122121222111111111111111111111111", "positions_angstrom": [[5.474, 5.225, 10.056], [6.033, 1.217, 6.47], [3.886, 8.082, 8.786], [3.992, 6.659, 12.362], [0.648, 1.838, 11.992], [0.114, 7.314, 11.77], [10.349, 0.554, 9.712], [7.025, 5.421, 10.472], [4.447, 2.524, 8.196], [1.002, 2.716, 5.433], [1.85, 0.182, 15.913], [7.394, 3.184, 11.818], [8.086, 0.843, 8.155], [1.514, 7.863, 9.886], [3.244, 1.565, 8.726], [6.092, 9.52, 8.002], [1.25, 5.016, 12.177], [9.304, 9.105, 8.204], [6.905, 5.936, 6.198], [1.547, 9.244, 6.037], [5.449, 5.414, 8.449], [9.769, 4.477, 8.665], [0.288, 3.91, 7.565], [2.596, 6.413, 6.16], [9.381, 6.838, 14.23], [10.462, 9.365, 5.758], [5.128, 2.732, 13.063], [6.982, 0.121, 7.172], [2.711, 7.666, 12.249], [5.078, 3.725, 10.595], [2.14, 1.703, 6.048], [9.143, 5.121, 11.855], [5.69, 7.161, 14.672], [4.805, 9.402, 8.973], [7.857, 9.764, 6.104], [8.834, 3.566, 9.643], [4.551, 7.301, 15.815], [8.753, 5.523, 7.975], [1.642, 5.239, 5.562], [5.857, 2.705, 11.626], [5.622, 3.816, 6.297], [9.032, 7.354, 6.141], [8.516, 5.862, 6.411], [9.877, 6.412, 15.659], [4.952, 2.414, 6.646], [1.013, 0.795, 10.832], [9.152, 8.893, 6.569], [4.192, 6.049, 6.14], [2.104, 0.169, 5.496], [2.278, 7.878, 5.455], [9.487, 4.816, 5.55], [6.245, 4.964, 18.858], [2.413, 1.489, 10.156], [5.515, 5.344, 6.813], [2.284, 7.912, 8.537], [5.401, 9.351, 10.475], [2.138, 6.531, 7.715], [2.01, 1.713, 7.684], [8.963, 10.397, 9.166], [1.433, 8.214, 11.435], [0.068, 5.7, 11.367], [8.118, 4.309, 10.935], [3.814, 0.082, 8.564], [1.738, 9.137, 7.64], [0.159, 5.346, 9.762], [7.989, 10.055, 10.415], [4.498, 6.238, 10.864], [5.885, 1.267, 10.913], [6.539, 10.287, 11.207], [0.465, 4.179, 5.975], [3.65, 2.209, 5.698], [6.8, 10.024, 12.736], [7.329, 10.076, 24.501], [2.081, 3.064, 24.518], [7.632, 8.363, 20.443], [2.082, 10.069, 24.506], [4.525, 6.561, 24.567], [2.312, 8.326, 20.419], [5.954, 3.065, 23.027], [9.769, 3.068, 24.564], [7.329, 3.072, 24.494], [0.709, 10.07, 23.034], [9.77, 6.572, 24.558], [9.074, 4.269, 19.258], [9.802, 0.141, 17.3], [8.769, 10.034, 20.8], [3.74, 5.076, 18.812], [4.835, 3.393, 18.98], [7.568, 4.889, 20.378], [2.081, 6.572, 24.517], [4.525, 3.059, 24.562], [0.711, 3.071, 23.043], [2.348, 4.967, 20.437], [9.311, 1.597, 19.534], [10.094, 4.819, 22.749], [2.629, 1.322, 20.582], [2.118, 8.317, 22.554], [1.036, 10.107, 20.937], [6.184, 10.019, 20.901], [1.528, 1.138, 18.9], [7.366, 8.319, 22.549], [4.964, 6.634, 19.312], [10.092, 8.321, 22.743], [1.118, 8.6, 18.781], [2.12, 4.822, 22.561], [8.624, 8.32, 24.131], [3.373, 1.312, 24.14], [7.516, 1.108, 20.35], [4.156, 1.4, 19.14], [7.367, 4.827, 22.545], [0.141, 3.039, 18.972], [4.524, 10.062, 24.565], [8.672, 6.607, 20.445], [9.77, 10.07, 24.557], [8.62, 1.32, 24.128], [7.364, 1.32, 22.543], [10.139, 4.786, 15.836], [3.554, 9.981, 20.58], [10.093, 1.323, 22.744], [4.838, 1.313, 22.743], [0.876, 7.004, 16.104], [1.045, 2.683, 17.078], [4.843, 4.816, 22.752], [3.373, 8.311, 24.14], [6.494, 2.984, 20.607], [4.978, 9.952, 19.032], [8.621, 4.819, 24.132], [10.251, 10.182, 19.277], [5.955, 10.065, 23.032], [1.03, 3.039, 20.823], [8.975, 8.621, 18.86], [6.291, 8.248, 18.835], [2.117, 1.324, 22.555], [4.841, 8.313, 22.749], [4.107, 10.268, 17.201], [7.331, 6.571, 24.511], [3.578, 3.256, 20.602], [0.712, 6.57, 23.04], [5.96, 6.566, 23.037], [3.376, 4.813, 24.145], [2.857, 1.36, 17.278], [1.203, 4.767, 18.794], [1.022, 6.609, 20.858], [6.22, 6.586, 20.915], [5.104, 7.498, 13.173], [9.22, 9.754, 14.831], [3.693, 5.302, 13.237], [8.858, 6.942, 16.842], [6.292, 5.635, 14.588], [2.031, 3.097, 14.487], [6.917, 8.202, 14.887], [8.418, 8.528, 13.282], [1.682, 4.488, 16.079], [4.06, 2.945, 17.143], [4.848, 4.142, 14.622], [3.72, 8.162, 18.751], [7.9, 9.162, 16.808], [10.437, 0.96, 15.448], [3.557, 6.642, 20.773], [2.646, 8.426, 16.528], [10.125, 6.641, 18.76], [1.29, 9.826, 11.559], [2.281, 3.241, 12.401], [6.739, 0.501, 18.602]]}, "structure_after_r2SCAN": {"cell_angstrom": [10.5, 10.5, 30.0], "elements": "Si O O Si O O O O O O O O O O Si O O O O Si O Si O Si O O O Si O O Si O Si Si O O O O O Si O O Si Si Si Si Si O O O O O O Si Si O O O Si Si Si Si O O O O O O Si Si O O O O Hf O O Hf Hf O O Hf O O O O O Hf Hf O O Hf Hf O O Hf O O O O O Hf O O O Hf Hf Hf O O Hf O O O Hf O O O O O O O O Hf O Hf Hf Hf Hf O O O O O O O O Hf Hf Hf Hf O O O O O O O O O O Bi Bi O Bi O La Bi O La Bi O Bi O", "tags": "10011111001101001000000010101101100110010001010000011001001111001111100122122122222111111222112121112121222112121222112211221121211122121222111111111111111111111111", "positions_angstrom": [[5.488, 5.209, 10.05], [6.033, 1.217, 6.47], [3.886, 8.082, 8.786], [4.022, 6.641, 12.35], [0.682, 1.813, 12.026], [0.134, 7.3, 11.774], [10.342, 0.542, 9.746], [7.034, 5.408, 10.478], [4.447, 2.524, 8.196], [1.002, 2.716, 5.433], [1.911, 0.164, 15.908], [7.414, 3.165, 11.816], [8.086, 0.843, 8.155], [1.524, 7.861, 9.89], [3.244, 1.565, 8.726], [6.092, 9.52, 8.002], [1.258, 4.991, 12.17], [9.304, 9.105, 8.204], [6.905, 5.936, 6.198], [1.547, 9.244, 6.037], [5.449, 5.414, 8.449], [9.769, 4.477, 8.665], [0.288, 3.91, 7.565], [2.596, 6.413, 6.16], [9.44, 6.865, 14.223], [10.462, 9.365, 5.758], [5.146, 2.7, 13.036], [6.982, 0.121, 7.172], [2.736, 7.645, 12.252], [5.106, 3.704, 10.577], [2.14, 1.703, 6.048], [9.152, 5.11, 11.862], [5.753, 7.116, 14.639], [4.805, 9.402, 8.973], [7.857, 9.764, 6.104], [8.842, 3.558, 9.642], [4.594, 7.237, 15.772], [8.753, 5.523, 7.975], [1.642, 5.239, 5.562], [5.884, 2.681, 11.603], [5.622, 3.816, 6.297], [9.032, 7.354, 6.141], [8.516, 5.862, 6.411], [9.933, 6.412, 15.642], [4.952, 2.414, 6.646], [1.027, 0.781, 10.846], [9.152, 8.893, 6.569], [4.192, 6.049, 6.14], [2.104, 0.169, 5.496], [2.278, 7.878, 5.455], [9.487, 4.816, 5.55], [6.347, 4.953, 18.846], [2.411, 1.487, 10.158], [5.515, 5.344, 6.813], [2.284, 7.912, 8.537], [5.397, 9.335, 10.476], [2.138, 6.531, 7.715], [2.01, 1.713, 7.684], [8.963, 10.392, 9.166], [1.454, 8.198, 11.439], [0.075, 5.687, 11.37], [8.131, 4.299, 10.936], [3.814, 0.082, 8.564], [1.738, 9.137, 7.64], [0.155, 5.347, 9.764], [7.989, 10.024, 10.406], [4.5, 6.216, 10.85], [5.915, 1.249, 10.884], [6.544, 10.265, 11.192], [0.465, 4.179, 5.975], [3.65, 2.209, 5.698], [6.802, 10.005, 12.725], [7.46, 10.062, 24.493], [2.212, 3.05, 24.511], [7.731, 8.352, 20.427], [2.212, 10.055, 24.498], [4.656, 6.547, 24.56], [2.415, 8.315, 20.408], [6.085, 3.051, 23.019], [9.9, 3.054, 24.557], [7.46, 3.058, 24.487], [0.84, 10.056, 23.027], [9.901, 6.558, 24.55], [9.161, 4.232, 19.266], [9.866, 0.163, 17.299], [8.87, 10.023, 20.796], [3.839, 5.065, 18.805], [4.932, 3.381, 18.962], [7.664, 4.877, 20.366], [2.212, 6.558, 24.509], [4.656, 3.045, 24.554], [0.842, 3.057, 23.036], [2.448, 4.952, 20.419], [9.406, 1.588, 19.55], [10.225, 4.805, 22.741], [2.729, 1.319, 20.569], [2.248, 8.303, 22.547], [1.142, 10.094, 20.931], [6.289, 10.01, 20.89], [1.616, 1.124, 18.893], [7.497, 8.305, 22.542], [5.062, 6.619, 19.3], [10.223, 8.307, 22.735], [1.21, 8.599, 18.777], [2.251, 4.808, 22.554], [8.755, 8.306, 24.124], [3.504, 1.298, 24.132], [7.616, 1.101, 20.34], [4.243, 1.394, 19.132], [7.498, 4.813, 22.538], [0.227, 3.017, 18.967], [4.655, 10.048, 24.557], [8.771, 6.594, 20.409], [9.901, 10.056, 24.55], [8.751, 1.306, 24.121], [7.495, 1.306, 22.535], [10.193, 4.786, 15.828], [3.654, 9.97, 20.573], [10.224, 1.309, 22.737], [4.968, 1.299, 22.736], [0.932, 7.006, 16.087], [1.117, 2.666, 17.058], [4.974, 4.802, 22.744], [3.504, 8.297, 24.133], [6.597, 2.973, 20.613], [5.058, 9.945, 19.027], [8.752, 4.805, 24.124], [10.346, 10.182, 19.272], [6.086, 10.051, 23.024], [1.132, 3.021, 20.819], [9.074, 8.616, 18.85], [6.386, 8.246, 18.822], [2.248, 1.31, 22.547], [4.972, 8.299, 22.742], [4.176, 10.256, 17.205], [7.462, 6.557, 24.503], [3.683, 3.248, 20.59], [0.842, 6.556, 23.032], [6.091, 6.552, 23.03], [3.507, 4.799, 24.137], [2.933, 1.35, 17.258], [1.3, 4.736, 18.784], [1.137, 6.602, 20.859], [6.324, 6.58, 20.904], [5.166, 7.462, 13.143], [9.254, 9.786, 14.817], [3.723, 5.292, 13.236], [8.925, 6.933, 16.839], [6.36, 5.6, 14.557], [2.15, 3.11, 14.482], [6.958, 8.182, 14.888], [8.448, 8.547, 13.267], [1.736, 4.484, 16.067], [4.153, 2.929, 17.131], [4.901, 4.113, 14.595], [3.814, 8.148, 18.749], [7.972, 9.16, 16.802], [10.503, 0.958, 15.434], [3.67, 6.631, 20.768], [2.728, 8.404, 16.503], [10.222, 6.647, 18.712], [1.317, 9.812, 11.57], [2.317, 3.23, 12.377], [6.824, 0.512, 18.595]]}, "run_times": ["melt and quench of 2 cells with the learned potential PET-MAD, 64 runs (164 atoms): 2,636 to 8,797 s each on 4 vCPUs (AMD EPYC, Intel Xeon).", "r²SCAN relaxation, 127 runs (164 atoms): 116 to 1,249 s each on 16 vCPUs (AMD EPYC, Intel Xeon).", "HSE06 single point, 4 runs (164 atoms): 659 to 1,110 s each on 16 vCPUs (Intel Xeon)."]}